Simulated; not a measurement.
{"formula": "ZnSb2O4", "space_group": "P4_2/mbc", "property": "point defect", "of": {"defect": "Li on Zn's site"}, "method": {"name": "r²SCAN supercell at one k-point, searched from several starting structures in PBEsol, corrected for its size, and set against HSE06's band edges", "program": "VASP 6.6.1, with our DFT code for the band edges and the permittivity, and pydefect 0.10.1 for the correction", "known_error": "Twenty-four acceptors' levels were 0.26 eV from measured ones on average, and mostly too deep, and localised holes were up to 0.8 eV too deep; formation energies were 0.5 eV off for Schottky and Frenkel pairs, nearly all in halides, and a like calculation of neutral oxygen vacancies was 0.8 eV off."}, "notes": ["Charges from +1 to −1 were calculated, in a supercell of 56 atoms whose images lie 10.4 Å apart. There, at one mean-value k-point, away from Γ, VASP relaxed ten defect structures with PBEsol, and then, with r²SCAN, the best at each charge that the defect held. A relaxation stops, often at its first step in the second functional, once it is predicted to gain under 4 meV more in the first or 8 meV in the second, and that gain is counted. One that runs out of steps may have up to 50 meV left. The size correction (after Kumagai and Oba) uses a static permittivity of 10.3 to 11.8 by axis.", "The remaining notes are on the crystal's structure and ground state.", "The gap in r²SCAN is typically 20 to 30% too narrow, by our tests."], "caution": "Some of these results are doubtful; see the notes after them.", "values": {"host_band_gap_eV": 3.63, "stable_charges": [0, -1], "further_charges_may_be_stable": true, "transition_levels": [{"charges": "0/-1", "above_valence_band_eV": 0.71, "below_conduction_band_eV": 2.92, "kind": "hole localised at the defect"}], "formation_energy_with_fermi_level_at_valence_band_top_eV": {"0": 1.79, "-1": 2.5}, "formation_energy_with_fermi_level_in_mid_gap_eV": 0.68, "growth_for_these_energies": {"favours_the_defect": "most", "chemical_potentials_from_elements_at_0_K_eV": {"Li": -2.38, "Zn": -1.08}, "in_equilibrium_with": ["solid Sb₂O₃ from the Materials Project", "solid Li₂Sb₄O₇ (structure by analogy)", "solid LiSbO₃ from the Materials Project"]}, "unpaired_electrons": {"0": 1, "-1": 0}}, "structure": {"cell": {"a": 8.559, "c": 5.949}, "sites": [["Zn", "4d", 0, 0.5, 0.25], ["Sb", "8h", 0.1633, 0.1782, 0], ["O", "8g", 0.1806, 0.6806, 0.25], ["O", "8h", 0.138, 0.4043, 0]], "relaxed_in": "r²SCAN", "starting_structure": "a measured one from the Crystallography Open Database"}, "ground_state": {"method": "r²SCAN", "program": "our DFT code", "energy_above_hull_meV_per_atom": 0, "magnetic_order": "none"}, "notes_on_the_results": {"notes": ["Aligned by the mean electrostatic potential, HSE06's valence-band top lies 0.43 eV below r²SCAN's, and its conduction-band bottom 0.18 eV above r²SCAN's, whose gap is 3.02 eV with the supercell's settings. These values leave out spin–orbit coupling, which hardly changes the ground state's gap. Unless it is said below, a deep level stays put while those edges move, so its depth changes by that edge's shift.", "At the level (0/−1) the hole is localised on and around one Zn (one with 6 O neighbours). Its energy is taken from the orbital that it empties, in the distorted cell with that orbital filled, since r²SCAN would spread it out, and moves with the valence-band top from r²SCAN to HSE06. In our tests holes that spread this far over their neighbours came out 0.2 to 0.3 eV too deep in a cell of the usual size. It isn't known whether the defect can turn positive, since no starting structure put a second hole into the first one's distortion.", "At a charge of −1, it has 6 O at 2.11 to 2.17 Å, where Zn had 6 O at 2.07 to 2.19 Å. At a charge of 0 the defect has the localised hole. 35% of its orbital is on one Zn, with 53% in all on four O nearby. The Zn's 6 bonds to O, of 2.03 to 2.19 Å, change by between −0.13 and +0.02 Å.", "The following capture's numbers are only for information, and aren't settled, since the carrier is loosely trapped, and in GaN such a one's emission came out 0.8 eV too low. At a charge of 0 the defect can capture an electron from the conduction-band bottom, which frees 2.92 eV. The atoms then move, by 2.5 amu^½ Å in mass-weighted distance, and give 0.72 eV to phonons, so the emission peaks at 2.20 eV. Of that relaxation, 0.25 eV is the correction for the cell's size, mostly for the ions' polarisation beyond it. The motion and its forces are only those within the cell. By the forces that set off that motion, the phonons' mean energy is 65 meV, and so the Huang–Rhys factor is 11. That makes the band 0.51 eV wide at half its height in the cold, and 0.55 eV at 300 K. The two states' parabolas cross 1.7 eV up, which is the classical barrier to capture without light. Any error in HSE06's gap passes into these energies.", "At a charge of −1 at least one starting structure didn't settle, or rearranged the whole cell, and is left out.", "By this method a hole also traps itself in the perfect crystal, by 0.32 eV, so no more than the rest of its depth binds it to the defect.", "With the Fermi level at the valence-band top, the formation energy is 2.93 eV at a charge of +1. By these runs that charge is never stable, and in a larger cell the defect may not keep it.", "O₂ is taken as no richer than at 1000 K and 1 bar, and all else is at 0 K. With the Fermi level less than 1.13 eV below the conduction-band bottom its energy is below zero, so it would form until it had pushed the Fermi level back.", "Only the nearest neighbours are listed, so longer bonds may be left out. HSE06 often makes so wide a gap too narrow, by a few tenths of an eV or, in the widest, by over 2 eV, so levels may lie further from one edge or both than is given, and one just inside the true gap may be missed. The edges' error also passes into the formation energies of charged states, and of those with a shallow or localised carrier.", "The remaining notes are on the crystal's structure and ground state.", "Learned potentials relaxed some other structures of this formula and put them higher, and DFT didn't calculate them, so one may still be lower."]}, "run_times": {"this_property": ["Our DFT code, r²SCAN single point (28 atoms, 24 k-points): 15 s on 4 vCPUs (AMD EPYC).", "Our DFT code, HSE06 single point with band energies (28 atoms, 16 k-points, bands at 2 k-points): 1.8 min on 16 vCPUs (AMD EPYC).", "Our DFT code, r²SCAN single point with band energies (28 atoms, 54 k-points, bands at 4 k-points): 21 s on 4 vCPUs (AMD EPYC).", "Our DFT code, r²SCAN DFPT Γ-point phonons, permittivity and Born charges with their ground state (28 atoms, 24 k-points, further k-points of its own for the field's response): 74 s on 16 vCPUs (AMD EPYC).", "pydefect, finite-size charge corrections, 13 runs: 2 to 3 s each on 4 vCPUs (AMD EPYC), summing to 28 s.", "Its runs, timed or not, include those on the perfect crystal, and any on an element, but not those behind its hull of competing phases."]}}